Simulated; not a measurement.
{"material": "amorphous SiO₂/largely crystalline HfO₂ with an oxide layer of 50% Ce and 50% Li", "family": "dipole layers between amorphous silica and largely crystalline hafnia", "design": {"dopant": "Li", "codopant": "Ce", "share": 50}, "added_cations_1e14_per_cm2": {"Ce": 3.63, "Li": 3.63}, "method": "Learned potentials made this structure. NEP89 quenched the two films, and PET-MAD relaxed them, and then, with every mass set to 25 u, melted the middle of the stack at 5000 K, held it at 3200 K for 4.5 ps, cooled it to 1400 K in 9 ps and then to 100 K, and relaxed it. r²SCAN at 500 eV (PAW, Γ point, dipole correction) then relaxed it for up to 12 steps, towards 0.12 eV/Å. Atoms tagged 0 stayed where the potentials put them, and those tagged 2 moved as one body. The undoped stacks' and crystalline oxides' values were calculated beforehand in the DFT code, with the same PAW files. A threshold shift is the vacuum step of a blank, which is the same stack with a layer of HfO₂, less this stack's.", "check_against_measurements": "This method missed its check: for six elements, differences between mean shifts were 0.32 V off, where 0.25 was allowed and predicting no change gives 0.44. That supports a large change's direction, and not its size. The other quantities are unchecked. No measured shift was compared for Ce. No measured shift was compared for Li.", "limits": "There is no silicon channel, gate metal or fixed charge, and the layer was put at the interface by hand. The potentials have no explicit long-range electrostatics. PET-MAD's energies favour large dipoles more than r²SCAN's do, so it probably exaggerates differences between layers. The slab's free faces can set its gap. The melt's height is fixed by an assumed volume for each oxide, which the added thickness mostly repeats.", "note": "This is one small glass. Its step scatters from glass to glass by 0.6 to 1.2 V, depending on the layer, so only the mean of many is a prediction. A state's shares are as the DFT code divides it among the atoms, and another division would give other shares.", "zero_of_the_shifts": "The blank only adds HfO₂ to HfO₂, which should shift nothing, yet its vacuum step lies 0.26 ± 0.05 V from that of the stack with no layer, for an unknown cause. So the zero of these shifts is unsure by about that much, and those from the blank were mostly more negative than the measured ones.", "threshold_shift_of_all_cells_V": {"mean": -0.729, "standard_error": 0.064, "cells": 121, "mean_from_the_stack_with_no_layer": -0.467}, "r2SCAN": {"vacuum_step_hafnia_less_silica_eV": -0.904, "slab_gap_eV": 1.527, "highest_filled_state_shares": {"Si": 0.0, "O": 0.95, "Hf": 0.05, "Ce": 0.0, "Li": 0.0}, "lowest_empty_state_shares": {"Si": 0.0, "O": 0.03, "Hf": 0.0, "Ce": 0.97, "Li": 0.0}, "threshold_shift_V": -0.514, "largest_force_left_eV_per_angstrom": 0.084, "dopants": {"Ce": {"effective_coordination_number": 4.42, "oxygen_bond_angstrom": 2.21, "share_of_its_oxygens_on_Si": 0.65, "share_of_its_oxygens_on_Hf": 0.35}, "Li": {"effective_coordination_number": 3.27, "oxygen_bond_angstrom": 1.983, "share_of_its_oxygens_on_Si": 0.92, "share_of_its_oxygens_on_Hf": 0.23}}, "Si_O_Si_bridges": 39, "oxygens_on_one_Si": 18, "O_O_bonds": 0}, "structure_from_the_learned_potentials": {"cell_angstrom": [10.5, 10.5, 29.0], "elements": "Si O O Si Si Si Si O O Si Si O Si O O O O O O Si O O Si O O O O Si O Si O Si O O O O O O Si O O O Si O Si O Si Si O Si O Si Si O O Si O O O O O O O Si O Si O O O O O O O O O Hf Hf Hf O O O Hf O Hf O Hf O Hf Hf Hf O O O Hf O O Hf Hf O O Hf Hf O O O Hf O O Hf O O Hf O O O O O Hf Hf O O Hf O O Hf O O Hf Hf O O O O O O O O O O O Hf O O O O Ce Li O Ce O Ce O O Ce Li O O Li O Li O O", "tags": "000110000011010101110110011001011111011101001111100011011110010010101010121212222212222122112112112121211122111211212122112212222111211211211122111111111111111111", "positions_angstrom": [[0.76, 0.581, 6.172], [4.452, 4.374, 8.338], [8.65, 3.185, 7.061], [5.116, 5.93, 14.299], [9.66, 3.771, 10.775], [4.683, 7.5, 6.871], [5.706, 1.906, 6.264], [0.191, 9.733, 6.878], [2.17, 0.05, 5.519], [8.631, 1.666, 6.472], [5.971, 8.482, 10.228], [4.515, 7.832, 10.639], [9.533, 9.768, 8.021], [0.509, 9.231, 14.191], [4.379, 6.017, 6.258], [8.114, 3.508, 11.241], [1.183, 1.844, 7.097], [2.247, 2.293, 11.972], [5.602, 7.365, 13.627], [10.335, 5.116, 14.937], [5.341, 3.475, 6.0], [5.7, 9.89, 9.403], [7.025, 7.621, 12.884], [3.704, 10.429, 7.774], [3.813, 7.754, 8.227], [7.733, 6.245, 12.434], [10.434, 4.776, 11.744], [9.352, 4.511, 7.665], [2.787, 3.875, 6.361], [0.477, 8.0, 15.217], [4.206, 8.718, 5.881], [1.854, 3.122, 15.518], [10.285, 9.82, 9.419], [8.952, 4.367, 14.566], [1.041, 4.073, 14.43], [4.68, 1.799, 12.816], [7.197, 1.58, 5.721], [6.766, 8.718, 11.655], [3.297, 4.313, 9.482], [3.792, 6.414, 15.076], [8.646, 0.603, 7.714], [6.23, 5.322, 15.36], [1.56, 3.396, 7.308], [2.054, 3.38, 8.854], [3.246, 7.414, 9.708], [5.17, 4.8, 13.149], [0.671, 9.166, 10.606], [3.809, 2.203, 11.487], [1.894, 8.23, 10.069], [7.62, 7.162, 8.02], [9.89, 1.242, 5.478], [4.726, 0.668, 8.804], [4.34, 1.463, 14.47], [3.956, 3.694, 10.831], [8.622, 8.436, 8.017], [0.859, 1.466, 11.757], [6.903, 7.305, 9.502], [4.076, 1.26, 10.169], [1.803, 8.178, 16.186], [9.582, 4.357, 9.261], [0.354, 4.46, 7.029], [1.344, 0.007, 11.25], [4.675, 0.869, 5.544], [4.265, 4.461, 6.713], [10.397, 2.282, 10.753], [3.661, 10.243, 6.149], [2.847, 5.834, 9.83], [8.454, 5.859, 7.436], [10.146, 8.488, 11.645], [5.608, 1.663, 7.881], [8.738, 10.459, 15.259], [6.298, 7.531, 7.133], [0.189, 6.816, 18.474], [6.477, 1.609, 23.519], [10.429, 5.317, 16.497], [5.039, 1.608, 21.993], [5.814, 1.664, 17.695], [10.295, 5.103, 21.989], [6.152, 10.357, 21.706], [8.922, 5.102, 23.457], [3.626, 6.863, 21.514], [10.289, 1.608, 21.99], [9.861, 3.162, 17.837], [5.037, 8.609, 21.999], [3.624, 10.361, 21.511], [7.625, 10.356, 23.091], [8.884, 3.348, 21.506], [3.992, 6.85, 19.358], [7.627, 6.856, 23.092], [7.628, 3.353, 23.089], [2.714, 8.289, 18.684], [4.57, 10.476, 17.576], [3.666, 8.613, 23.471], [0.802, 4.823, 18.197], [4.913, 6.51, 17.622], [8.878, 6.858, 21.507], [3.709, 10.151, 19.319], [8.545, 0.024, 19.373], [1.225, 8.608, 23.518], [10.022, 4.895, 19.853], [2.375, 6.858, 23.096], [8.511, 3.351, 19.36], [6.16, 3.356, 21.698], [9.951, 1.577, 19.864], [7.308, 1.692, 19.502], [3.67, 3.576, 19.368], [0.911, 3.356, 21.698], [6.483, 5.104, 23.519], [0.664, 1.575, 18.142], [6.111, 8.685, 15.997], [5.519, 1.712, 15.564], [2.376, 3.356, 23.092], [4.878, 3.546, 17.78], [2.586, 5.406, 18.991], [0.904, 6.858, 21.705], [4.928, 8.622, 19.921], [0.902, 10.359, 21.705], [8.806, 6.854, 19.214], [2.372, 10.359, 23.095], [8.918, 8.608, 23.462], [7.871, 6.746, 17.328], [7.949, 8.985, 16.652], [3.668, 1.608, 23.468], [3.633, 3.354, 21.51], [6.513, 5.257, 17.36], [6.152, 6.859, 21.708], [1.231, 5.105, 23.518], [10.289, 8.608, 21.991], [5.044, 5.105, 21.995], [9.886, 8.261, 16.408], [7.428, 0.381, 17.398], [10.11, 8.759, 19.88], [8.874, 10.358, 21.504], [4.91, 5.099, 19.972], [4.547, 1.607, 19.647], [6.478, 8.607, 23.522], [1.795, 2.938, 19.044], [7.857, 8.708, 18.772], [1.225, 1.611, 23.52], [7.556, 5.138, 19.242], [0.762, 8.726, 18.123], [7.343, 3.238, 17.307], [3.671, 5.107, 23.464], [8.918, 1.603, 23.464], [3.682, 10.47, 14.617], [8.546, 2.096, 15.697], [3.591, 5.32, 16.616], [7.812, 2.038, 13.831], [7.26, 4.112, 13.037], [0.169, 6.623, 14.334], [4.138, 8.615, 15.886], [9.931, 10.412, 17.836], [8.029, 8.376, 13.921], [9.19, 10.026, 13.204], [1.495, 4.245, 12.566], [0.148, 1.235, 13.191], [2.235, 4.068, 16.742], [9.775, 6.562, 12.12], [0.949, 1.842, 16.055], [1.526, 0.339, 14.514], [3.122, 2.53, 14.733], [1.845, 0.058, 18.7]]}, "structure_after_r2SCAN": {"cell_angstrom": [10.5, 10.5, 29.0], "elements": "Si O O Si Si Si Si O O Si Si O Si O O O O O O Si O O Si O O O O Si O Si O Si O O O O O O Si O O O Si O Si O Si Si O Si O Si Si O O Si O O O O O O O Si O Si O O O O O O O O O Hf Hf Hf O O O Hf O Hf O Hf O Hf Hf Hf O O O Hf O O Hf Hf O O Hf Hf O O O Hf O O Hf O O Hf O O O O O Hf Hf O O Hf O O Hf O O Hf Hf O O O O O O O O O O O Hf O O O O Ce Li O Ce O Ce O O Ce Li O O Li O Li O O", "tags": "000110000011010101110110011001011111011101001111100011011110010010101010121212222212222122112112112121211122111211212122112212222111211211211122111111111111111111", "positions_angstrom": [[0.76, 0.581, 6.172], [4.452, 4.374, 8.338], [8.65, 3.185, 7.061], [4.961, 5.985, 14.122], [9.587, 3.729, 10.747], [4.683, 7.5, 6.871], [5.706, 1.906, 6.264], [0.191, 9.733, 6.878], [2.17, 0.05, 5.519], [8.631, 1.666, 6.472], [5.973, 8.502, 10.21], [4.521, 7.854, 10.632], [9.533, 9.768, 8.021], [0.369, 9.264, 14.036], [4.379, 6.017, 6.258], [8.031, 3.464, 11.152], [1.183, 1.844, 7.097], [2.166, 2.322, 11.882], [5.508, 7.4, 13.474], [10.192, 5.149, 14.763], [5.341, 3.475, 6.0], [5.711, 9.908, 9.393], [6.974, 7.647, 12.844], [3.704, 10.429, 7.774], [3.813, 7.754, 8.227], [7.69, 6.289, 12.373], [10.339, 4.72, 11.745], [9.352, 4.511, 7.665], [2.787, 3.875, 6.361], [0.302, 8.007, 15.035], [4.206, 8.718, 5.881], [1.704, 3.148, 15.388], [10.294, 9.843, 9.408], [8.802, 4.385, 14.474], [0.903, 4.102, 14.299], [4.583, 1.779, 12.759], [7.197, 1.58, 5.721], [6.791, 8.771, 11.622], [3.292, 4.319, 9.468], [3.627, 6.474, 14.874], [8.646, 0.603, 7.714], [6.062, 5.355, 15.176], [1.56, 3.396, 7.308], [2.054, 3.38, 8.854], [3.252, 7.419, 9.707], [5.016, 4.86, 12.969], [0.663, 9.156, 10.587], [3.736, 2.197, 11.433], [1.895, 8.229, 10.064], [7.62, 7.162, 8.02], [9.89, 1.242, 5.478], [4.726, 0.668, 8.804], [4.189, 1.488, 14.386], [3.948, 3.676, 10.796], [8.622, 8.436, 8.017], [0.796, 1.465, 11.691], [6.896, 7.315, 9.498], [4.025, 1.24, 10.141], [1.627, 8.154, 15.996], [9.582, 4.357, 9.261], [0.354, 4.46, 7.029], [1.316, -0.005, 11.252], [4.675, 0.869, 5.544], [4.265, 4.461, 6.713], [10.33, 2.243, 10.663], [3.661, 10.243, 6.149], [2.851, 5.84, 9.833], [8.454, 5.859, 7.436], [10.093, 8.468, 11.569], [5.608, 1.663, 7.881], [8.599, 10.53, 15.054], [6.298, 7.531, 7.133], [-0.012, 6.911, 18.328], [6.216, 1.709, 23.308], [10.33, 5.45, 16.307], [4.778, 1.708, 21.782], [5.624, 1.739, 17.56], [10.033, 5.203, 21.778], [5.89, 10.456, 21.495], [8.661, 5.202, 23.246], [3.364, 6.963, 21.303], [10.028, 1.707, 21.779], [9.664, 3.246, 17.614], [4.775, 8.709, 21.788], [3.362, 10.461, 21.3], [7.363, 10.456, 22.88], [8.622, 3.447, 21.295], [3.774, 6.94, 19.157], [7.366, 6.955, 22.88], [7.366, 3.452, 22.878], [2.539, 8.387, 18.406], [4.395, 10.547, 17.407], [3.405, 8.713, 23.26], [0.596, 4.911, 18.028], [4.71, 6.608, 17.411], [8.616, 6.957, 21.295], [3.49, 10.244, 19.126], [8.336, 0.086, 19.148], [0.964, 8.708, 23.307], [9.773, 4.98, 19.639], [2.113, 6.957, 22.884], [8.29, 3.433, 19.147], [5.899, 3.456, 21.487], [9.707, 1.674, 19.652], [7.076, 1.763, 19.289], [3.449, 3.67, 19.156], [0.65, 3.455, 21.487], [6.222, 5.204, 23.308], [0.465, 1.658, 17.99], [5.91, 8.765, 15.796], [5.38, 1.768, 15.442], [2.115, 3.455, 22.881], [4.701, 3.63, 17.593], [2.376, 5.505, 18.784], [0.642, 6.957, 21.494], [4.695, 8.712, 19.715], [0.64, 10.458, 21.494], [8.584, 6.937, 19.009], [2.111, 10.458, 22.884], [8.657, 8.707, 23.25], [7.684, 6.806, 17.114], [7.758, 9.039, 16.404], [3.406, 1.708, 23.256], [3.371, 3.454, 21.299], [6.306, 5.329, 17.187], [5.891, 6.958, 21.496], [0.969, 5.205, 23.307], [10.027, 8.708, 21.78], [4.782, 5.205, 21.783], [9.719, 8.317, 16.218], [7.255, 0.46, 17.174], [9.867, 8.878, 19.658], [8.612, 10.458, 21.293], [4.682, 5.195, 19.757], [4.321, 1.702, 19.447], [6.217, 8.706, 23.31], [1.564, 3.03, 18.905], [7.632, 8.78, 18.53], [0.964, 1.711, 23.309], [7.324, 5.228, 19.048], [0.555, 8.801, 17.923], [7.168, 3.322, 17.145], [3.41, 5.206, 23.252], [8.656, 1.702, 23.253], [3.489, 10.516, 14.551], [8.366, 2.152, 15.568], [3.379, 5.396, 16.432], [7.627, 2.137, 13.712], [7.114, 4.173, 12.896], [-0.006, 6.651, 14.113], [3.928, 8.645, 15.795], [9.729, 10.511, 17.613], [7.934, 8.392, 13.929], [9.082, 10.039, 13.046], [1.455, 4.243, 12.478], [0.034, 1.263, 13.102], [2.071, 4.087, 16.621], [9.729, 6.55, 12.073], [0.79, 1.875, 15.9], [1.361, 0.379, 14.424], [2.988, 2.584, 14.608], [1.631, 0.128, 18.513]]}, "run_times": ["melt and quench of 2 cells with the learned potential PET-MAD, 64 runs (162 atoms): 2,129 to 5,358 s each on 4 vCPUs (AMD EPYC, Intel Xeon).", "r²SCAN relaxation, 128 runs (162 atoms): 332 to 5,263 s each on 16 vCPUs (AMD EPYC, Intel Xeon).", "HSE06 single point, 4 runs (162 atoms): 456 to 1,578 s each on 16 vCPUs (AMD EPYC, Intel Xeon)."]}